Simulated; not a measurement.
{"formula": "CaNiPdAl5", "space_group": "Imm2", "property": "relaxed structure and formation energy", "method": {"name": "r²SCAN", "program": "dft", "known_error": "On alloys and other crystals with few anions or none in our tests, it missed measured formation enthalpies by 0.05 eV per atom and volumes by 1.5% on average. Its competing phases and elements may have used any of our builds. Put on one zero, their energies agreed within 0.13 meV per atom in nine of ten, but about one magnetic run in fifty ended in another state."}, "notes": ["A learned potential took the relaxation's first steps, and DFT finished it. No distortion of lower symmetry was looked for, except any that an order of spins or orbitals brings, so the crystal may be unstable against one.", "The hull is built from a list of measured and predicted phases of these elements, in the same method. Most of those were relaxed by a learned potential and then loosely by DFT, which in a few left the potential's cell as it was.", "In our tests the cohesive energies of 22 transition metals missed by 0.4 eV per atom on average, and a compound carries its elements' errors in proportion.", "The states at the Fermi level are averaged over about 0.1 eV.", "A label such as Al1 counts that element's sites, in the structure's order.", "Our list of phases has no other structure of this formula, so none was compared."], "values": {"formation_energy_eV_per_atom": -0.575, "energy_above_hull_meV_per_atom": 47, "cohesive_energy_eV_per_atom": 4.17, "band_gap_eV": 0.0, "states_at_fermi_level_per_eV_per_atom": 0.31, "unenhanced_sommerfeld_coefficient_mJ_per_K2_per_mol_of_atoms": 0.72, "density_g_per_cm3": 4.05, "volume_Å3_per_atom": 17.42, "magnetic_order": "none", "dimensions_of_bonding": 3, "is_polar": true, "nearest_neighbours_Å": {"Ni–Al": 2.27, "Pd–Al": 2.4, "Ca–Ni": 3.17}, "neighbours": {"Ca": "2 Ni at 3.17 Å, 2 Pd at 3.22 Å and 14 Al at 3.29 to 3.68 Å", "Ni": "7 Al (1 at 2.27, 2 at 2.42 and 4 at 2.51 Å) and 2 Ca at 3.17 Å", "Pd": "7 Al (1 at 2.40, 2 at 2.50 and 4 at 2.59 Å) and 2 Ca at 3.22 Å", "Al1": "1 Ni at 2.27 Å, 1 Pd at 2.40 Å (Ni–Al–Pd 180°), 8 Al (4 at 2.80 and 4 at 2.90 Å) and 2 Ca at 3.62 Å", "Al2": "1 Pd at 2.50 Å, 2 Ni at 2.51 Å, 6 Al at 2.63 to 3.03 Å and 3 Ca (2 at 3.42 and 1 at 3.53 Å)", "Al3": "1 Ni at 2.42 Å, 2 Pd at 2.59 Å, 6 Al at 2.83 to 3.03 Å and 3 Ca (2 at 3.29 and 1 at 3.68 Å)"}, "shortest_distances_of_other_pairs_Å": {"Ca–Ca": 3.97, "Ni–Ni": 3.97, "Pd–Pd": 3.97}, "lowest_mixture_of_other_formulas": [{"formula": "Ca2Pd3Al9", "space_group": "Cmcm", "share_of_atoms": 0.547, "formation_energy_eV_per_atom": -0.659, "structure_is_by_analogy": true}, {"formula": "Ni2Al3", "space_group": "P-3m1", "share_of_atoms": 0.312, "formation_energy_eV_per_atom": -0.64, "structure_is_from": "the Materials Project"}, {"formula": "CaAl2", "space_group": "Fd-3m", "share_of_atoms": 0.094, "formation_energy_eV_per_atom": -0.363, "structure_is_from": "the Materials Project"}, {"formula": "Ca2PdAl3", "space_group": "P6_3/mmc", "share_of_atoms": 0.047, "formation_energy_eV_per_atom": -0.598, "structure_is_from": "Alexandria"}], "energy_above_that_mixture_meV_per_atom": 47}, "structure": {"cell": {"a": 3.97, "b": 7.242, "c": 9.694}, "sites": [["Ca", "2a", 0, 0, 0], ["Ni", "2b", 0, 0.5, 0.2444], ["Pd", "2b", 0, 0.5, 0.7621], ["Al", "2b", 0, 0.5, 0.0098], ["Al", "4d", 0, 0.1819, 0.6625], ["Al", "4d", 0, 0.1976, 0.3498]], "relaxed_in": "r²SCAN", "before_relaxation": {"source": "a calculated one from the Open Quantum Materials Database", "space_group": "Imm2", "cell": {"a": 3.96, "b": 7.323, "c": 9.756}, "sites": [["Ca", "2a", 0, 0, 0], ["Ni", "2b", 0, 0.5, 0.2452], ["Pd", "2b", 0, 0.5, 0.7607], ["Al", "2b", 0, 0.5, 0.0091], ["Al", "4d", 0, 0.1827, 0.6603], ["Al", "4d", 0, 0.1991, 0.3513]]}}, "notes_on_the_results": {"notes": ["The formation energy is relative to fcc Ca, ferromagnetic fcc Ni, fcc Pd (ferromagnetic in r²SCAN, unlike the real metal; the moments lower that metal by about 10 meV per Pd atom) and fcc Al.", "No lower state came from starting with parallel or opposed spins."]}, "run_times": {"relaxation_and_ground_state": ["The learned potential PET-OMat, first guess at the structure, which DFT may not use (8 atoms): 14 s on 4 vCPUs (AMD EPYC).", "r²SCAN single point, 7 runs (8 atoms): from 10 s (288 k-points, light settings) to 21 s (640 k-points) on 4 vCPUs (AMD EPYC), summing to 1.7 min.", "r²SCAN single point, 4 runs (16 atoms, spin-polarised, light settings): from 16 s (144 k-points) to 22 s (160 k-points) on 16 vCPUs (AMD EPYC), summing to 76 s.", "r²SCAN relaxation (8 atoms, 288 k-points, 5 steps): 9 s on 16 vCPUs (AMD EPYC).", "r²SCAN single point with band energies (8 atoms, 320 k-points, bands at 286 k-points): 13 s on 16 vCPUs (AMD EPYC).", "Together these used 34 vCPU-minutes."]}}